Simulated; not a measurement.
{"formula": "LaPO4", "space_group": "I4_1/a", "property": "band gap", "method": {"name": "HSE06, without phonons or spin–orbit coupling, but for the values that name the coupling", "program": "dft"}, "notes": ["HSE06's band edges were sought on its k-mesh, at points where the ground state's bands lie at or near their edges, and where its own levels pointed to a narrower gap. So a place that symmetry doesn't fix is usually taken from those bands, and is only rough.", "Coordinates of k are in the reciprocal axes of the conventional cell."], "structure": {"origin_choice": 2, "cell": {"a": 4.995, "c": 11.901}, "sites": [["La", "4a", 0, 0.25, 0.125], ["P", "4b", 0, 0.25, 0.625], ["O", "16f", 0.1016, 0.0125, 0.6964]], "relaxed_in": "r²SCAN", "starting_structure": "a calculated one from the Open Quantum Materials Database"}, "values": {"band_gap_eV": 6.88, "gap_type": "indirect", "valence_top_at": "near k = (0.27, 0.09, 0.02)", "conduction_bottom_at": "near k = (0.5, 0.25, 0.5)", "least_direct_gap_eV": 6.98, "least_direct_gap_at": "near k = (0.25, 0.25, 0)", "band_gap_with_spin_orbit_eV": 6.87}, "measured": ["Measured on LaPO4 (P21/c): band gap 8.7 eV.", "Measured on LaPO4 (P21/c): optical gap 8.0 eV (host exciton creation energy near 10 K)."], "ground_state": {"method": "r²SCAN", "program": "dft", "energy_above_hull_meV_per_atom": 59, "band_gap_eV": 5.03, "magnetic_order": "none"}, "notes_on_the_results": {"notes": ["The gap with spin–orbit coupling is HSE06's, less the 0.01 eV that the coupling takes from the gap in r²SCAN on this structure.", "The remaining notes are on the crystal's structure and ground state.", "The crystal lies 59 meV per atom above another structure of this formula, a measured one (COD 9001647) in space group P2_1/c."], "on_the_method": {"known_error": "In our tests on 19 crystals other than halides to which it gave over 6 eV, HSE06 missed the measured gap, mostly an edge of absorption, by 0.65 eV on average, and was usually too narrow."}}, "run_times": {"this_property": ["HSE06 single point with band energies (12 atoms, 32 k-points, bands at 6 k-points): 10 s on 16 vCPUs (Intel Xeon).", "r²SCAN+SOC single point with band energies (12 atoms, 75 k-points, with a search for the band edges over many further k-points): 11 s on 16 vCPUs (Intel Xeon).", "Together these used 5.6 vCPU-minutes.", "Of these, the runs added for a study of the band edges with spin–orbit coupling (methods run: r²SCAN+SOC) used 2.9 vCPU-minutes.", "A calculation may also rest on runs that weren't added for it."]}}